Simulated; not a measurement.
{"formula": "MgNiF4", "space_group": "I4_1md", "property": "magnetic ground state among collinear orders", "method": {"name": "r²SCAN+U (U = 2.4 eV on Ni)", "program": "dft", "known_error": "On oxides and halides with a U in our tests, it told rightly whether a magnet has a net moment or is an antiferromagnet in 158 of 184, missed measured ordered moments by 0.3 μB on average, and gave an order to 10 of 11 that really have none. Its competing phases and elements may have used one too. Put on one zero, their energies agreed within 0.13 meV per atom in nine of ten, but about one magnetic run in fifty ended in another state."}, "notes": ["The moments are spins alone, and a site's is that within a sphere whose radius is about 0.4 of its atom's shortest bond.", "In our tests on five chlorides and bromides, the gap in r²SCAN with a U was up to 1.5 eV too narrow. We have tested no fluoride, whose gap may be several eV too narrow."], "caution": "Some of these results are doubtful; see the notes after them.", "structure": {"cell": {"a": 6.57, "c": 6.117}, "sites": [["Mg", "4a", 0, 0, 0], ["Ni", "4a", 0, 0, 0.4972], ["F", "8b", 0, 0.196, 0.7504], ["F", "8b", 0, 0.1982, 0.2456]], "relaxed_in": "r²SCAN+U (U = 2.4 eV on Ni)", "starting_structure": "a calculated one from the Alexandria database"}, "values": {"magnetic_order": "antiferromagnetic", "kind_of_order_is_decided_in_this_method": true, "net_moment_μB_per_formula_unit": 0.0, "site_moments_μB": {"Ni": [1.75, -1.75]}, "list_of_orders": [{"order": "the ground state's order (spins opposed in all of the Ni–Ni pairs at 3.62 Å and none at 5.56 Å)", "energy_meV_per_magnetic_atom": -7.8}, {"order": "spins opposed in 3/4 of the Ni–Ni pairs at 3.62 Å and half at 5.56 Å", "energy_meV_per_magnetic_atom": -6.5}, {"order": "spins opposed in half of the Ni–Ni pairs at 3.62 Å and half at 5.56 Å", "energy_meV_per_magnetic_atom": -4.7}, {"order": "spins opposed in half of the Ni–Ni pairs at 3.62 Å and all at 5.56 Å", "energy_meV_per_magnetic_atom": -4.3}, {"order": "parallel spins", "energy_meV_per_magnetic_atom": 0}]}, "ground_state": {"method": "r²SCAN+U", "program": "dft", "energy_above_hull_meV_per_atom": 1}, "notes_on_the_results": {"notes": ["By their coarse meshes of k-points, the list's energies can be several meV off.", "Spins are opposed in all of the Ni–Ni pairs at 3.62 Å. The spins form alternating (110) layers, 2.3 Å apart.", "This is the lowest state found from seven collinear starts. The list's distances and energies, per Ni, are from rougher runs with fewer k-points, on the structure relaxed from parallel spins. With the two compared states relaxed and with the full k-points, this state lies 8.1 meV per Ni below parallel spins. The list leaves out further states, from −2.6 up."]}}